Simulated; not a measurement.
{"formula": "Li2SnVBr6", "space_group": "R3", "property": "magnetic ground state among collinear orders", "method": {"name": "r²SCAN+U+rVV10 (U = 1 eV on V)", "program": "dft", "known_error": "On oxides and halides with a U in our tests, it told rightly whether a magnet has a net moment or is an antiferromagnet in 158 of 184, missed measured ordered moments by 0.3 μB on average, and gave an order to 10 of 11 that really have none. Its competing phases and elements may have used any of our builds. Put on one zero, their energies agreed within 0.13 meV per atom in nine of ten, but about one magnetic run in fifty ended in another state."}, "notes": ["The moments are spins alone, and a site's is that within a sphere whose radius is about 0.4 of its atom's shortest bond.", "The values with spin–orbit coupling rest on a further run, with no atom moved and the spins started along c. All the others leave it out.", "In our tests on five chlorides and bromides, the gap in r²SCAN with a U was up to 1.5 eV too narrow."], "caution": "Some of these results are doubtful; see the notes after them.", "structure": {"cell": {"a": 6.876, "c": 18.978}, "sites": [["Li", "3a", 0, 0, 0], ["Li", "3a", 0, 0, 0.4902], ["Sn", "3a", 0, 0, 0.1879], ["V", "3a", 0, 0, 0.6797], ["Br", "9b", 0.0008, 0.3328, 0.7523], ["Br", "9b", 0.0145, 0.6305, 0.2596]], "relaxed_in": "r²SCAN+U+rVV10 (U = 1 eV on V)", "starting_structure": "a calculated one from the Alexandria database"}, "values": {"magnetic_order": "antiferromagnetic", "kind_of_order_is_decided_in_this_method": true, "net_moment_μB_per_formula_unit": 0.0, "site_moments_μB": {"V": [2.59, -2.59]}, "with_spin_orbit": {"sizes_of_spin_moments_μB": {"V": 2.58}}, "without_it_on_the_same_k_points": {"sizes_of_spin_moments_μB": {"V": 2.58}}, "list_of_orders": [{"order": "the ground state's order (spins opposed in none of the V–V pairs at 6.88 Å and all at 7.47 Å)", "energy_meV_per_magnetic_atom": -0.8}, {"order": "spins opposed in 2/3 of the V–V pairs at 6.88 Å and 1/3 at 7.47 Å", "energy_meV_per_magnetic_atom": -0.6}, {"order": "spins opposed in 2/3 of the V–V pairs at 6.88 Å and 2/3 at 7.47 Å", "energy_meV_per_magnetic_atom": -0.1}, {"order": "parallel spins", "energy_meV_per_magnetic_atom": 0}]}, "ground_state": {"method": "r²SCAN+U+rVV10", "program": "dft", "energy_above_hull_meV_per_atom": 50}, "notes_on_the_results": {"notes": ["By their coarse meshes of k-points, the list's energies can be several meV off.", "The lowest orders that were compared lie within 1 meV per magnetic atom of each other, so in this method the crystal would order only below about 10 K, if at all, unless other pairs of spins couple more strongly.", "Spins are parallel out to 6.88 Å, and opposed in all of the V–V pairs at 7.47 Å and in all at 10.15 Å. The spins form alternating (001) layers, 6.3 Å apart. With its spins parallel, the net moment is 3.00 μB per formula unit, which counts the spin outside the spheres too.", "This is the lowest state found from five collinear starts. The list's distances and energies, per V, are from rougher runs with fewer k-points, on the structure relaxed from parallel spins. With the full k-points, and relaxed only where that promised a gain, this state lies 0.6 meV per V below parallel spins. Relaxing this order promised next to no gain, so its structure is the one to which the parallel start relaxed. The list leaves out the state without moments, which lies at +2975."]}}